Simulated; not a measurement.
{"material": "amorphous Zn₇₃Ga₁₄In₇Sn₆ oxide", "family": "amorphous oxide semiconductors", "design": {"base": "Zn", "second": "Sn", "second_percent": 6, "third": "Ga", "third_percent": 14, "fourth": "In", "fourth_percent": 7}, "nominal_atomic_percent": {"Ga": 6.47, "In": 3.23, "O": 53.81, "Sn": 2.77, "Zn": 33.72}, "method": "One cell of this glass, which learned potentials quenched from the melt and DFT then relaxed. One cell's values scatter about the glass's. Springs kept the hot anions from pairing. So fast a quench leaves more disorder than a real glass has, and the composition may really crystallise or unmix. VASP then calculated the cells in r²SCAN+rVV10 at one k-point, without spin. A cell counts as relaxed if no force is over 0.15 eV/Å. A learned potential proposes how the ions follow a strain or a field, and directions in which it slides are pinned. That can leave one cell's modulus a fifth too high. The moduli are Voigt's averages, an upper bound. Neighbours are counted within 1.32 times the cation's usual distance to its three nearest anions, and their means are over the cations. The mean bond length averages each kind of bond's median. The formation energy is from the elements' crystals and molecules, whose runs had their own cutoff and k-meshes, with no correction. The electrons' responses are plain r²SCAN's. ε∞ is from our DFT code, by perturbation theory on a 3×3×3 mesh, with the cells as VASP had relaxed them. The ions' part of κ is VASP's, with Born charges from a finite field at one k-point. The spectrum is VASP's, of independent electrons on a 3×3×3 mesh, with the empty bands raised by HSE06's shift. Tauc's line is fitted where α is 30,000 to 200,000 per cm, and no gap is given where it ends well below the cells' lowest transitions. The index is at 633 nm, from our DFT code's ε∞, with that spectrum's dispersion.", "check_against_measurements": {"summary": "Against measurements on dense films and bulk glasses of oxides and oxynitrides, this method's mean error, and its root-mean-square error in a change, were: density 1% low and 5% (45 cases); Young's modulus 18% low and 21% (29 cases); index 1% high and 3% (34 cases); dielectric constant κ 3% low and 37% (76 cases); Tauc gap 13% low and 23% (31 cases, and 1 with no value). Over amorphous materials of all sorts, they were 1% high and 2% for 50 bond lengths, and 1% high and 13% for 53 coordination numbers. No formation energy or thermal conductivity was compared. Those cases had ε∞ from VASP's finite field at one k-point, so the index and κ with our DFT code's ε∞ haven't been compared with measurements.", "properties": {"density": {"bar": "met", "least_change_taken_as_resolved": "12%"}, "Young's modulus": {"bar": "missed, with an error in a change of 21% (23% among films), against a bar of 11% and 64% for predicting no change", "least_change_taken_as_resolved": "26%"}, "refractive index": {"bar": "missed, with an error in a change of 4.1% among films, against a bar of 3.5% and 19% for predicting no change", "least_change_taken_as_resolved": "7%"}, "dielectric constant κ": {"bar": "missed, with an error in a change of 37% (45% among films), against a bar of 15% and 90% for predicting no change", "least_change_taken_as_resolved": "57%"}, "mean bond length": {"bar": "missed, with an error in a change of 2.7% among films, against a bar of 2% and 22% for predicting no change", "least_change_taken_as_resolved": "4%"}, "mean coordination number": {"bar": "missed, with an error in a change of 13% (15% among films), against a bar of 10% and 69% for predicting no change", "least_change_taken_as_resolved": "17%"}}}, "atoms_in_the_cell": {"Ga": 6, "In": 4, "O": 53, "Sn": 2, "Zn": 34}, "density_g_per_cm3": 5.784, "youngs_modulus_gpa": 105.213, "mean_coordination": 4.326, "mean_bond_length_angstrom": 1.99, "formation_energy_ev_per_atom": -1.657, "static_dielectric_constant": 13.316, "refractive_index": 2.139, "bulk_modulus_gpa": 114.126, "shear_modulus_gpa": 39.074, "electronic_dielectric_constant": 4.278, "hse06_gap_between_levels_at_gamma_ev": 2.385, "failures": [], "structure_from_the_learned_potential": {"cubic_cell_side_angstrom": 10.655, "positions_angstrom": {"Ga": [[10.185, 1.037, 7.718], [5.269, 9.761, 8.923], [2.955, 9.472, 0.687], [0.313, 5.915, 0.01], [5.928, 5.704, 2.493], [3.935, 1.758, 2.647]], "In": [[5.689, 1.979, 5.778], [2.127, 1.687, 5.54], [5.577, 7.072, 10.615], [2.016, 9.752, 8.213]], "O": [[6.86, 5.662, 6.93], [6.361, 9.036, 10.17], [10.026, 6.575, 1.482], [10.377, 6.187, 6.345], [2.857, 0.796, 7.28], [5.584, 0.863, 8.754], [6.658, 3.378, 9.564], [1.83, 8.493, 1.969], [8.248, 3.973, 1.638], [1.327, 0.835, 3.78], [3.551, 0.09, 1.925], [10.635, 1.353, 5.934], [4.228, 8.074, 1.23], [3.558, 9.362, 9.544], [6.845, 4.893, 3.866], [0.728, 8.686, 4.736], [6.138, 7.796, 4.514], [3.692, 8.933, 4.385], [5.547, 2.305, 1.956], [8.516, 8.315, 7.296], [2.045, 5.62, 0.524], [9.993, 9.655, 2.5], [6.952, 7.163, 1.865], [9.405, 3.6, 7.037], [2.074, 3.793, 5.242], [4.064, 1.687, 4.518], [8.694, 9.725, 4.908], [5.632, 5.07, 0.792], [8.363, 0.921, 7.76], [9.208, 6.988, 3.921], [8.491, 1.072, 0.277], [4.751, 3.277, 7.108], [6.75, 9.861, 2.586], [4.214, 5.899, 3.118], [1.872, 4.774, 8.126], [2.317, 7.938, 7.152], [5.431, 8.478, 7.555], [7.493, 2.138, 4.567], [3.964, 6.099, 5.944], [7.526, 6.525, 9.747], [1.421, 10.42, 10.529], [9.932, 4.47, 10.079], [0.438, 2.002, 8.972], [0.285, 1.836, 1.182], [0.043, 9.917, 7.88], [10.152, 3.762, 3.854], [6.218, 10.655, 5.793], [1.528, 6.277, 3.732], [9.078, 9.147, 10.603], [4.576, 5.889, 9.045], [3.416, 2.832, 10.027], [0.26, 7.186, 9.347], [2.647, 3.071, 2.413]], "Sn": [[10.235, 10.588, 0.759], [0.209, 7.77, 2.963]], "Zn": [[5.153, 9.058, 5.656], [9.452, 2.892, 0.534], [0.823, 2.593, 2.91], [5.172, 3.209, 0.303], [7.372, 1.609, 9.214], [8.704, 5.304, 6.806], [9.669, 8.572, 8.84], [3.992, 1.904, 8.409], [2.964, 4.555, 3.6], [1.751, 1.855, 10.437], [1.055, 6.55, 7.74], [5.105, 8.694, 2.91], [3.023, 4.798, 9.762], [8.456, 7.436, 0.613], [7.874, 10.063, 6.705], [5.881, 4.538, 8.205], [7.669, 4.751, 10.555], [8.935, 5.206, 3.024], [0.509, 5.035, 4.979], [9.73, 7.982, 5.731], [3.988, 7.095, 7.654], [2.892, 6.701, 1.891], [2.413, 9.943, 3.406], [5.807, 6.024, 5.24], [7.277, 10.174, 0.763], [2.543, 7.487, 5.115], [7.327, 0.239, 4.063], [3.185, 4.487, 6.68], [10.428, 10.489, 4.492], [0.131, 3.822, 8.377], [7.016, 3.096, 2.905], [7.74, 8.243, 3.523], [7.045, 7.332, 7.992], [9.279, 2.703, 5.341]]}}, "structure_relaxed_by_dft": {"cubic_cell_side_angstrom": 10.632, "positions_angstrom": {"Ga": [[10.159, 1.026, 7.696], [5.259, 9.746, 8.904], [2.944, 9.428, 0.68], [0.312, 5.905, 0.019], [5.927, 5.677, 2.487], [3.934, 1.743, 2.627]], "In": [[5.68, 1.982, 5.771], [2.124, 1.68, 5.526], [5.565, 7.052, 10.595], [1.999, 9.729, 8.206]], "O": [[6.831, 5.638, 6.896], [6.337, 9.019, 10.165], [9.99, 6.559, 1.486], [10.371, 6.177, 6.335], [2.858, 0.776, 7.25], [5.572, 0.875, 8.734], [6.663, 3.382, 9.53], [1.81, 8.467, 1.953], [8.234, 3.974, 1.628], [1.331, 0.842, 3.763], [3.551, 0.075, 1.911], [10.621, 1.361, 5.917], [4.213, 8.033, 1.233], [3.551, 9.313, 9.515], [6.855, 4.874, 3.863], [0.737, 8.674, 4.72], [6.128, 7.793, 4.516], [3.677, 8.909, 4.367], [5.559, 2.266, 1.931], [8.489, 8.269, 7.276], [2.039, 5.596, 0.545], [9.969, 9.641, 2.499], [6.932, 7.153, 1.867], [9.35, 3.601, 7.029], [2.068, 3.781, 5.233], [4.058, 1.72, 4.505], [8.68, 9.709, 4.907], [5.603, 5.053, 0.784], [8.337, 0.908, 7.738], [9.185, 6.977, 3.93], [8.469, 1.083, 0.278], [4.735, 3.274, 7.087], [6.733, 9.842, 2.586], [4.221, 5.869, 3.148], [1.866, 4.762, 8.122], [2.311, 7.932, 7.13], [5.42, 8.462, 7.537], [7.48, 2.135, 4.562], [3.942, 6.094, 5.935], [7.514, 6.519, 9.723], [1.417, 10.389, 10.488], [9.895, 4.467, 10.049], [0.442, 1.995, 8.954], [0.295, 1.828, 1.181], [0.03, 9.874, 7.838], [10.128, 3.759, 3.842], [6.19, 0.006, 5.786], [1.532, 6.258, 3.71], [9.053, 9.137, 10.578], [4.564, 5.88, 9.029], [3.416, 2.821, 10.012], [0.285, 7.197, 9.344], [2.65, 3.065, 2.376]], "Sn": [[10.216, 10.567, 0.754], [0.201, 7.75, 2.958]], "Zn": [[5.12, 9.047, 5.649], [9.438, 2.885, 0.538], [0.822, 2.605, 2.9], [5.187, 3.189, 0.286], [7.361, 1.614, 9.19], [8.683, 5.325, 6.764], [9.628, 8.541, 8.823], [3.968, 1.903, 8.387], [2.975, 4.517, 3.601], [1.762, 1.851, 10.424], [1.062, 6.543, 7.73], [5.092, 8.677, 2.902], [3.022, 4.786, 9.759], [8.431, 7.436, 0.622], [7.836, 10.023, 6.697], [5.861, 4.526, 8.179], [7.704, 4.743, 10.5], [8.903, 5.199, 3.035], [0.515, 5.027, 4.97], [9.721, 7.983, 5.733], [3.969, 7.088, 7.649], [2.881, 6.669, 1.926], [2.388, 9.91, 3.396], [5.777, 6.013, 5.214], [7.252, 10.174, 0.768], [2.545, 7.459, 5.105], [7.308, 0.242, 4.061], [3.172, 4.483, 6.673], [10.406, 10.479, 4.475], [0.122, 3.812, 8.345], [7.014, 3.075, 2.885], [7.73, 8.241, 3.529], [7.007, 7.297, 7.964], [9.254, 2.703, 5.328]]}}, "run_times": ["r²SCAN response to a field in our DFT code, 4 runs (99 to 102 atoms): 26 to 36 s each on one H100."]}